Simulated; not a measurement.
{"formula": "InAlAs2", "space_group": "R3m", "property": "orbital make-up of the electronic states", "method": {"name": "r²SCAN+rVV10, with Löwdin's projections of the states", "program": "our DFT code", "known_error": "In our tests on 61 crystals, our DFT code and VASP agreed within 0.05 eV on a centre and 1 point on a share nine times in ten, but another choice of orbitals often changes a share by 10 to 60% of itself, and typically moves a centre by 0.1 eV, or by 0.3 for an early metal's d and 0.7 for a metal's p."}, "notes": ["Our DFT code projects the states on free atoms' orbitals, made orthogonal by Löwdin's method, and our own script averages over energy, so counts and shares are approximate.", "A shell's centre is the mean energy of the middle 80% of its filled states, over all its element's atoms, and its marks are the means around their 10% and 90% points. Its count includes its share of the bonds, so a formally empty shell has one too.", "Energies are from the valence-band top, and states are counted down to −17 eV. A shell may have gaps between its marks, so its centre is a mean and needn't be a level. Weight in a distant band can pull a mark far out, and the centre too.", "The shares of the highest filled and the lowest empty state are means over any states that are degenerate with them. Those within 0.3 eV can differ, since a flatter band nearby can outweigh that state.", "The rest of the states lies in shells that aren't named, such as most elements' outer s, or in no orbital, as between the atoms.", "These states are calculated without spin–orbit coupling, which would split In 5p."], "caution": "Some of these results are doubtful; see the notes after them.", "structure": {"cell": {"a": 4.149, "c": 20.368}, "sites": [["In", "3a", 0, 0, 0], ["Al", "3a", 0, 0, 0.4989], ["As", "3a", 0, 0, 0.1293], ["As", "3a", 0, 0, 0.6186]], "relaxed_in": "r²SCAN+rVV10", "starting_structure": "a guess, made by putting other elements into another crystal's structure, and relaxing or resizing it with learned potentials"}, "values": {"filled_shells": {"In 5s": {"electrons_per_atom": 1.0, "centre_eV": -5.97, "lower_mark_eV": -11.3, "upper_mark_eV": -3.1}, "In 5p": {"electrons_per_atom": 1.7, "centre_eV": null, "lower_mark_eV": null, "upper_mark_eV": -1.1}, "Al 3p": {"electrons_per_atom": 1.7, "centre_eV": null, "lower_mark_eV": null, "upper_mark_eV": -1.6}, "As 4s": {"electrons_per_atom": 1.5, "centre_eV": -10.86, "lower_mark_eV": -12.1, "upper_mark_eV": -7.4}, "As 4p": {"electrons_per_atom": 3.8, "centre_eV": -2.76, "lower_mark_eV": -5.6, "upper_mark_eV": -1.0}}, "shares_within_0.3_eV_of_the_valence_band_top_percent": {"As 4p": 85, "In 5p": 11, "Al 3p": 1, "the rest": 2}, "shares_within_0.3_eV_of_the_conduction_band_bottom_percent": {"As 4s": 33, "In 5s": 28, "As 4p": 10, "In 5p": 2, "Al 3p": 1, "the rest": 27}, "shares_of_the_highest_filled_state_percent": {"As 4p": 89, "In 5p": 8, "the rest": 3}, "shares_of_the_lowest_empty_state_percent": {"As 4s": 37, "In 5s": 33, "As 4p": 2, "the rest": 28}}, "ground_state": {"method": "r²SCAN+rVV10", "program": "our DFT code", "energy_above_hull_meV_per_atom": 25, "magnetic_order": "none"}, "notes_on_the_results": {"notes": ["Part of In 5p lies far down, among the s bands, which pull its lower mark down to −11.0 eV, and can pull its centre too, which comes out at −4.16 eV, so neither is given as a value.", "Part of Al 3p lies far down, among the s bands, which pull its lower mark down to −11.1 eV, and can pull its centre too, which comes out at −4.65 eV, so neither is given as a value.", "At the conduction-band bottom the band is so light that few k-points lie near it, so the shares within 0.3 eV of it may be off by 10 points.", "The remaining notes are on the crystal's structure and ground state.", "The crystal lies 25 meV per atom above another structure of this formula, one from Alexandria in space group I-42d.", "At its size, the gap in r²SCAN+rVV10 is typically 20 to 40% too narrow, by our tests, and can be under half the real one."]}, "run_times": {"this_property": ["Our DFT code, r²SCAN+rVV10 single point with density of states (4 atoms, 7×7×7 k-mesh, 16×16×16 k-mesh for the density of states): 10 s on 16 vCPUs (AMD EPYC)."]}}